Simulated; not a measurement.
{"formula": "C20H14Te2", "space_group": "C2/c", "property": "electric field gradients and quadrupole couplings", "method": {"name": "r²SCAN+rVV10", "program": "dft", "known_error": "In our tests on 74 crystals, 83 quadrupole couplings of various elements lay typically 10% from the measured ones, and within 25% four times in five, though small ones can be far off."}, "notes": ["The gradients are for atoms at rest. Vzz is the tensor's principal value of largest size. A coupling is the size of eQVzz/h, for the isotope's tabulated quadrupole moment Q (Stone, IAEA, INDC(NDS)-0833, 2021). A site's number counts its element's sites in the structure's order.", "Spin–orbit coupling is left out, which can move the gradients at and beside Te. In our tests it moved some heavy elements' by next to nothing, and Bi's in Bi₂Se₃ by over half.", "Our tests had no ²H. Where water or a CH₃, NH₃ or NH₄ group turns, a measured coupling is an average, and can be far smaller.", "The remaining notes are on the crystal's structure and ground state.", "In a crystal of molecules, the gap in r²SCAN+rVV10 was typically 35 to 45% narrower than by G₀W₀ in our tests."], "structure": {"cell": {"a": 15.983, "b": 7.745, "c": 14.171, "beta": 115.74}, "sites": [["C", "8f", 0.0265, 0.228, 0.4019], ["C", "8f", 0.0563, 0.3964, 0.4242], ["C", "8f", 0.0796, 0.0907, 0.4644], ["C", "8f", 0.1417, 0.4354, 0.5124], ["C", "8f", 0.1616, 0.1236, 0.5502], ["C", "8f", 0.1773, 0.3956, 0.0407], ["C", "8f", 0.1944, 0.2946, 0.5767], ["C", "8f", 0.1905, 0.0043, 0.308], ["C", "8f", 0.222, 0.1704, 0.3336], ["C", "8f", 0.2411, 0.1337, 0.8719], ["H", "8f", 0.0385, 0.2003, 0.1652], ["H", "8f", 0.0544, 0.0404, 0.9437], ["H", "8f", 0.1389, 0.2885, 0.9919], ["H", "8f", 0.1264, 0.0223, 0.7391], ["H", "8f", 0.1834, 0.279, 0.2861], ["H", "8f", 0.203, 0.0193, 0.5996], ["H", "8f", 0.2151, 0.2645, 0.8518], ["Te", "8f", 0.0318, 0.4075, 0.6752]], "relaxed_in": "r²SCAN+rVV10", "starting_structure": "a measured one from the Crystallography Open Database"}, "values": {"sites": {"C1": {"Vzz_1e21_V_per_m2": 2.98, "asymmetry": 0.05}, "C2": {"Vzz_1e21_V_per_m2": -2.37, "asymmetry": 0.41}, "C3": {"Vzz_1e21_V_per_m2": 2.98, "asymmetry": 0.2}, "C4": {"Vzz_1e21_V_per_m2": 2.65, "asymmetry": 0.25}, "C5": {"Vzz_1e21_V_per_m2": 2.97, "asymmetry": 0.3}, "C6": {"Vzz_1e21_V_per_m2": 2.83, "asymmetry": 0.28}, "C7": {"Vzz_1e21_V_per_m2": 2.83, "asymmetry": 0.2}, "C8": {"Vzz_1e21_V_per_m2": 2.91, "asymmetry": 0.22}, "C9": {"Vzz_1e21_V_per_m2": 2.93, "asymmetry": 0.27}, "C10": {"Vzz_1e21_V_per_m2": 2.98, "asymmetry": 0.19}, "H1": {"Vzz_1e21_V_per_m2": 2.91, "asymmetry": 0.07, "Vzz_axis": "towards a neighbouring C", "isotope": "2H", "quadrupole_coupling_size_MHz": 0.201, "highest_NQR_line_MHz": 0.154}, "H2": {"Vzz_1e21_V_per_m2": 2.83, "asymmetry": 0.07, "Vzz_axis": "towards a neighbouring C", "isotope": "2H", "quadrupole_coupling_size_MHz": 0.195, "highest_NQR_line_MHz": 0.15}, "H3": {"Vzz_1e21_V_per_m2": 2.86, "asymmetry": 0.07, "Vzz_axis": "towards a neighbouring C", "isotope": "2H", "quadrupole_coupling_size_MHz": 0.198, "highest_NQR_line_MHz": 0.152}, "H4": {"Vzz_1e21_V_per_m2": 2.88, "asymmetry": 0.07, "Vzz_axis": "towards a neighbouring C", "isotope": "2H", "quadrupole_coupling_size_MHz": 0.199, "highest_NQR_line_MHz": 0.153}, "H5": {"Vzz_1e21_V_per_m2": 2.79, "asymmetry": 0.08, "Vzz_axis": "towards a neighbouring C", "isotope": "2H", "quadrupole_coupling_size_MHz": 0.193, "highest_NQR_line_MHz": 0.149}, "H6": {"Vzz_1e21_V_per_m2": 2.88, "asymmetry": 0.07, "Vzz_axis": "towards a neighbouring C", "isotope": "2H", "quadrupole_coupling_size_MHz": 0.199, "highest_NQR_line_MHz": 0.152}, "H7": {"Vzz_1e21_V_per_m2": 2.88, "asymmetry": 0.07, "Vzz_axis": "towards a neighbouring C", "isotope": "2H", "quadrupole_coupling_size_MHz": 0.199, "highest_NQR_line_MHz": 0.153}, "Te": {"Vzz_1e21_V_per_m2": -90.5, "asymmetry": 0.38}}}, "ground_state": {"method": "r²SCAN+rVV10", "program": "dft", "energy_above_hull_meV_per_atom": 186, "magnetic_order": "none"}, "notes_on_the_results": {"notes": ["The remaining notes are on the crystal's structure and ground state.", "Its volume ends 6% smaller than in the measured structure from which it began. The calculation leaves out thermal and zero-point expansion."]}, "run_times": {"this_property": ["r²SCAN+rVV10 single point with electric field gradients (72 atoms, 64 k-points): 23 s on 16 vCPUs (Intel Xeon)."]}}